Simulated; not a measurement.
{"formula": "Mg4ZnSe5", "space_group": "R3m", "property": "point defect", "of": {"defect": "Zn vacancy"}, "method": {"name": "r²SCAN+rVV10 supercell at one k-point, searched from several starting structures in PBEsol, corrected for its size, and set against HSE06's band edges", "program": "VASP 6.6.1, with our DFT code for the band edges and the permittivity, and pydefect 0.10.1 for the correction", "known_error": "This sort of defect wasn't checked systematically, but donors' levels deeper than 0.1 eV were 0.4 eV from measured ones on average, and anion vacancies' 0.6 eV, and localised holes were up to 0.8 eV too deep; formation energies were 0.5 eV off for Schottky and Frenkel pairs, nearly all in halides, and a like calculation of neutral oxygen vacancies was 0.8 eV off."}, "notes": ["Charges from +4 to −2 were calculated, in a supercell of 70 atoms whose images lie 11.0 Å apart. There, at one mean-value k-point, away from Γ, VASP relaxed 44 defect structures with PBEsol, and then, with r²SCAN+rVV10, the best at each charge that the defect held. A relaxation stops, often at its first step in the second functional, once it is predicted to gain under 4 meV more in the first or 8 meV in the second, and that gain is counted. One that runs out of steps may have up to 50 meV left. The size correction (after Kumagai and Oba) uses a static permittivity of 7.0 to 7.3 by axis.", "At a charge of 0 or above, the vacancy's holes can bond the anions around it in many ways. So further starting structures brought those anions together, or moved one towards the empty site. The most promising new structures, if any, were also relaxed in r²SCAN+rVV10, and count where it finds them clearly lower. A still lower one isn't ruled out.", "The remaining notes are on the crystal's structure and ground state.", "The gap in r²SCAN+rVV10 is typically 20 to 30% too narrow, by our tests."], "caution": "Some of these results are doubtful; see the notes after them.", "values": {"host_band_gap_eV": 3.05, "stable_charges": [2, -1, -2], "further_charges_may_be_stable": true, "transition_levels": [{"charges": "+2/-1", "above_valence_band_eV": null, "below_conduction_band_eV": null}, {"charges": "-1/-2", "above_valence_band_eV": 1.84, "below_conduction_band_eV": 1.21, "kind": "hole localised at the defect"}], "formation_energy_with_fermi_level_at_valence_band_top_eV": {"+3": 1.11, "+2": 0.86, "0": 2.38, "-1": 3.06, "-2": 4.9}, "formation_energy_with_fermi_level_in_mid_gap_eV": 1.54, "growth_for_these_energies": {"favours_the_defect": "most", "chemical_potentials_from_elements_at_0_K_eV": {"Zn": -1.59}, "in_equilibrium_with": ["the phases into which the crystal would decompose, in its place", "solid MgSe from the Materials Project", "solid ZnSe from the Materials Project", "solid MgSe₂ from the Materials Project"]}, "opposite_growth": {"chemical_potentials_from_elements_at_0_K_eV": {"Zn": 0.0}, "in_equilibrium_with": ["the phases into which the crystal would decompose, in its place", "elemental Zn"], "adds_to_formation_energy_eV": 1.59}, "unpaired_electrons": {"+2": 0, "-1": 1, "-2": 0}, "capture_of_a_carrier": {"charge_before": -1, "captures": "electron", "zero_phonon_line_eV": 1.21, "relaxation_energy_eV": 0.51, "mean_phonon_energy_meV": 25, "huang_rhys_factor": 20.4, "classical_barrier_to_nonradiative_capture_eV": 0.23, "emission_peak_if_radiative_eV": 0.69, "emission_width_at_300_K_eV": 0.4}}, "structure": {"cell": {"a": 4.146, "c": 50.966}, "sites": [["Mg", "3a", 0, 0, 0], ["Mg", "3a", 0, 0, 0.1979], ["Mg", "3a", 0, 0, 0.4011], ["Mg", "3a", 0, 0, 0.5989], ["Zn", "3a", 0, 0, 0.7994], ["Se", "3a", 0, 0, 0.1475], ["Se", "3a", 0, 0, 0.3508], ["Se", "3a", 0, 0, 0.5486], ["Se", "3a", 0, 0, 0.7514], ["Se", "3a", 0, 0, 0.9497]], "relaxed_in": "r²SCAN+rVV10", "starting_structure": "a calculated one from the Alexandria database"}, "ground_state": {"method": "r²SCAN+rVV10", "program": "our DFT code", "energy_above_hull_meV_per_atom": 30, "magnetic_order": "none"}, "notes_on_the_results": {"notes": ["Aligned by the mean electrostatic potential, HSE06's valence-band top lies 0.35 eV below r²SCAN+rVV10's, and its conduction-band bottom 0.17 eV above r²SCAN+rVV10's, whose gap is 2.53 eV with the supercell's settings. Unless it is said below, a deep level stays put while those edges move, so its depth changes by that edge's shift.", "The level (+2/−1) isn't settled, since if the localised hole comes out too deep, it comes out too near the valence band. The crossing (+2/−2) doesn't depend on that, and lies 1.01 eV above the valence-band top. At the level (−1/−2) the hole is localised on a single Se (one with 1 Mg and 2 Zn neighbours). Its energy is taken from the orbital that it empties, in the distorted cell with that orbital filled, since r²SCAN would spread it out, and moves with the valence-band top from r²SCAN to HSE06.", "At a charge of −2, its 4 nearest Se (at first 2.45 to 2.51 Å away) move by under 0.05 Å on average. At a charge of +2, one Se atom nearby moves 3.2 Å, into the empty site, and then has 3 Se at 2.50 to 2.63 Å. At a charge of −1 the defect has the localised hole. 67% of its orbital is on one Se, with 7% on another Se nearby. The first Se's 2 bonds to Zn, of 2.42 Å, lengthen by 0.10 Å, and its bond to Mg, of 2.49 Å, lengthens by 0.10 Å. The Se moves 0.33 Å relative to those neighbours.", "At a charge of 0 it or the atoms near it can rearrange, but the best such structure that was found misses being stable by 0.05 eV where it comes nearest: its 4 nearest Se (at first 2.45 to 2.51 Å away) move by 0.1 to 0.5 Å inwards, and two Se have formed a bond of 2.42 Å.", "These energies put the crystal 30 meV per atom above its competing phases of other formulas, which is within the functional's error, so it is taken as level with them, which narrows the chemical potentials' range or fixes them.", "At a charge of −1 the defect can capture an electron from the conduction-band bottom, which frees 1.21 eV. The atoms then move, by 4.3 amu^½ Å in mass-weighted distance, and give 0.51 eV to phonons, so the emission peaks at 0.69 eV. Of that relaxation, 0.14 eV is the correction for the cell's size, mostly for the ions' polarisation beyond it. The motion and its forces are only those within the cell. By the forces that set off that motion, the phonons' mean energy is 25 meV, and so the Huang–Rhys factor is 20. That makes the band 0.27 eV wide at half its height in the cold, and 0.40 eV at 300 K. The two states' parabolas cross 0.23 eV up, which is the classical barrier to capture without light. Any error in HSE06's gap passes into these energies. Stiff modes rule the phonons' mean energy, so the Huang–Rhys factor is a lower bound. In our tests in GaN, this method's emission peaks were 0.15 to 0.9 eV too low.", "These numbers aren't settled, and are only for information. Counted from the valence-band top, the runs put the level (+2/−1) at 0.73 eV.", "With the Fermi level at the valence-band top, the formation energy is 1.88 eV at a charge of +4. By these runs that charge is never stable, and in a larger cell the defect may not keep it.", "With the Fermi level less than 0.60 eV below the conduction-band bottom its energy is below zero, so it would form until it had pushed the Fermi level back.", "At a charge of +2 it has in effect become Se on Zn's site beside a vacancy of Se. No barrier to that change was calculated, so a plain vacancy may persist, with other levels. Only the nearest neighbours are listed, so longer bonds may be left out. HSE06 often makes so wide a gap too narrow, by a few tenths of an eV or, in the widest, by over 2 eV, so levels may lie further from one edge or both than is given, and one just inside the true gap may be missed. The edges' error also passes into the formation energies of charged states, and of those with a shallow or localised carrier."]}, "run_times": {"this_property": ["Our DFT code, r²SCAN single point, 2 runs (10 atoms): 6 s (49 k-points) and 10 s (196 k-points) on 4 vCPUs (AMD EPYC 9R45).", "Our DFT code, r²SCAN single point with band energies, 3 runs (10 atoms): from 6 s (49 k-points, bands at 3 k-points) to 13 s (49 k-points, bands at 28 k-points) on 4 vCPUs, summing to 28 s.", "Our DFT code, HSE06 single point (10 atoms, 49 k-points): 31 s on 16 vCPUs (Intel Xeon).", "Our DFT code, r²SCAN DFPT Γ-point phonons, permittivity and Born charges with their ground state (10 atoms, 100 k-points, further k-points of its own for the field's response): 3.6 min on 4 vCPUs (Intel Xeon).", "pydefect, finite-size charge corrections, 54 runs: 1 to 4 s each on 4 vCPUs, summing to 2.1 min.", "Its runs, timed or not, include those on the perfect crystal, and any on an element, but not those behind its hull of competing phases."]}}